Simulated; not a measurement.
{"compound": "Fe(C15H19O)(C5H5)", "formula": "C20H24FeO", "g_per_mol": 336.3, "ligands_with_charges_guessed_from_their_bond_lengths": {"C15H19O": "c1c[cH-]c(OC2C3CC4CC(C3)CC2C4)c1, bound by 5 C", "C5H5": "c1cc[cH-]c1, bound by 5 C"}, "crystal": "The start is a measured structure (at 110 K, Schaarschmidt and Lang, 2010, doi:10.1021/om1006209; COD 4066777). As it's used here, it's in P2_1/c and is made of molecules, with 4 C20H24FeO in a primitive cell.", "method": "Plane-wave PAW DFT in VASP 6.6.1, at 520 eV, without spin–orbit coupling. rev-vdW-DF2 relaxed the crystal, with its cell and in its starting symmetry unless a mode at Γ proved clearly unstable, and the free molecule. r²SCAN-D4, r²SCAN+rVV10 and, in all but the dearest crystals, PBE0-D4 are single points on those structures. The compound is taken to stay this crystal and to evaporate whole: melting, other crystal forms, the loss of a ligand and decomposition weren't calculated, so a value doesn't show that it can be sublimed. Each molecule is in a cube that keeps it over 9 Å from its images, with a dipole correction. The crystal's k-mesh is 2×2×1 for its energies, in a primitive cell of 7.4×13.5×15.4 Å, and repeats over at least 10.5 Å for its relaxation. PBE0's exact exchange is cut off at 7 Å in both phases. No larger or smaller molecule was tried in the vapour. Its vibrations weren't calculated, so it has no vapour pressure, and the crystal's stability is untested.", "known_errors": ["In a check against measurements, rev-vdW-DF2 met our marks for enthalpies and temperatures, but missed our mark for changes between like compounds. They're mostly halides, carbonyls, cyclopentadienyls and β-diketonates, with no amide or alkoxide. Some vibrations, single points and gases' shapes were redone after its first scores.", "On 69 measured crystals the enthalpy's mean error was 13% in rev-vdW-DF2, 13% in r²SCAN-D4, 19% in r²SCAN+rVV10 and 11% in PBE0-D4, with biases of +8%, +3%, +17% and +3%. Part of that is the measurements', as two of one compound differ by 13% on average, in the 39 that have several. In rev-vdW-DF2 the change between 92 like pairs was off by 14 kJ/mol (81% of its mean size), with the right sign in 40 of the 53 changes of 10 kJ/mol or more.", "On 29, the kelvins at which a measured pressure is reached were off by 8%, 12%, 8% and 12%, in that order of methods, and the pressures by a mean 1.0, 1.6, 1.0 and 1.7 powers of ten. For the 16 metal-organics, hypothetical packings included, log10 of the calculated pressure over the measured one averaged +1.2, +1.9, +0.1 and +2.4, and 9 M(acac)3's entropies of sublimation were 12 to 20% too high, which r²SCAN+rVV10's high enthalpies offset.", "Hypothetical packings were off by 24% in 25 enthalpies and 15% in 6 temperatures, in rev-vdW-DF2. The worst temperature, ZrBr4's, was off by -44%.", "A second DFT program, our DFT code, repeated 44 early crystals' static energies on the same structures. It differed by a mean 1.5% in r²SCAN+rVV10, but was always lower in rev-vdW-DF2: by 4 to 7% for compounds with carbon, and by up to 18% for halides.", "In small crystals, 680 eV (six tested) or finer grids (five) moved the static energies by 0.6% at most. Another 3 Å on the least vacuum and the mesh's least repeat (eleven) moved them by up to 0.3%, or 2% in SbI3. A larger cell for the vibrations moved six crystals' entropies by up to 1.6%, and their lowest optical modes by up to 7%, but in 39 whose first cell had forces of over 0.04 eV/Å it moved the entropy by up to 6%, and in 17 of those a low mode by 10 to 58%. ", "For a random 30 early molecules of over 35 atoms, a longer search of the gas's shapes, from another seed, gained at most 0.6 kJ/mol (0.3% of the static energy). "], "spin": {"net_unpaired_electrons": "0", "about": "No other spin of the crystal's own molecule was calculated."}, "sublimation": [{"change": "Fe(C15H19O)(C5H5), crystal → Fe(C15H19O)(C5H5), gas", "static_energy_kJ_per_mol": {"rev-vdW-DF2": 132.9, "r²SCAN-D4": 117.5, "r²SCAN+rVV10": 138.5, "PBE0-D4": 113.4, "range": "25.1 kJ/mol, 20% of their mean size"}, "enthalpy_at_298_K_kJ_per_mol_guessed_as_2RT_less": {"rev-vdW-DF2": 128.0, "r²SCAN-D4": 112.5, "r²SCAN+rVV10": 133.5, "PBE0-D4": 108.5, "range": "25.0 kJ/mol, 21% of their mean size"}}], "parts_of_the_first_static_energy_kJ_per_mol": {"parting_the_rigid_molecules_in_rev-vdW-DF2": 136.2, "their_relaxing_in_the_gas_in_rev-vdW-DF2": -3.3, "the_D4_term_of_r²SCAN-D4": 81.0, "the_D4_term_of_PBE0-D4": 129.3}, "in_rev-vdW-DF2": {"mean_bonds_Å": {"measured": {"Fe–C": 2.05}, "relaxed_crystal": {"Fe–C": 2.041}, "gas": {"Fe–C": 2.038}}, "crystal": {"density_g_per_cm3": 1.484, "short_contacts_between_molecules_Å": {"C···H": 2.61, "H···H": 2.07, "O···H": 2.46, "Fe···C": 4.39}, "space_group": "P2_1/c", "hall_symbol": "-P 2ybc", "cell_Å_and_degrees": [7.369, 13.494, 15.44, 90.0, 101.489, 90.0], "fractional_sites": "Fe 0.5423 0.7887 0.5151; O 0.6148 0.9507 0.6676; C 0.2043 0.0463 0.7944; C 0.0001 0.9936 0.6518; C 0.1023 0.8690 0.7726; C 0.8700 0.1009 0.7565; C 0.9723 0.9763 0.8773; C 0.7718 0.9219 0.7362; C 0.0445 0.0782 0.7194; C 0.1466 0.9536 0.8401; C 0.9432 0.9002 0.6971; C 0.8124 0.0079 0.8020; C 0.6213 0.8313 0.4016; C 0.5394 0.7345 0.3918; C 0.7787 0.8276 0.4731; C 0.6447 0.6710 0.4578; C 0.7929 0.7288 0.5079; C 0.3508 0.7318 0.5784; C 0.2721 0.8084 0.5180; C 0.5001 0.7737 0.6421; C 0.3732 0.8982 0.5438; C 0.5099 0.8773 0.6217; H 0.3294 0.0301 0.7672; H 0.2406 0.1069 0.8429; H 0.1224 0.9763 0.6231; H 0.8873 0.0163 0.5972; H 0.0643 0.8013 0.8052; H 0.2245 0.8509 0.7440; H 0.8963 0.1624 0.8047; H 0.7566 0.1249 0.7026; H 0.9323 0.9102 0.9112; H 0.0006 0.0363 0.9268; H 0.7322 0.8559 0.7707; H 0.0857 0.1449 0.6864; H 0.2599 0.9308 0.8949; H 0.9108 0.8392 0.6490; H 0.6860 0.0227 0.8284; H 0.5689 0.8967 0.3632; H 0.4155 0.7139 0.3444; H 0.8706 0.8891 0.4972; H 0.6160 0.5933 0.4689; H 0.8976 0.7024 0.5631; H 0.3078 0.6544 0.5754; H 0.1586 0.7995 0.4614; H 0.5872 0.7339 0.6961; H 0.3529 0.9700 0.5111"}, "gas": {"Fe(C15H19O)(C5H5)": {"search": "The learned potential OrbMol-v2 relaxed 24 shaken starts, with any groups turned, and no other isomer tried. DFT relaxed the shape that it has in the crystal's start, and the potential's lowest. They ended within 0.3 kJ/mol. One ring was then turned halfway to its next atom and it was relaxed again, which gained under 0.3 kJ/mol, if anything.", "ligand_atoms_at_bonding_distance": "Fe has 10 C", "dipole_D": 1.37, "structure_Å": "Fe 1.299 -1.164 -1.468; O 0.756 0.851 0.908; C -3.277 1.423 2.995; C -1.832 -0.267 1.820; C -2.947 1.572 0.510; C -0.783 1.430 3.326; C -1.887 3.272 2.017; C -0.477 1.605 0.830; C -2.021 0.543 3.114; C -3.126 2.385 1.803; C -1.692 0.687 0.622; C -0.630 2.391 2.136; C -0.064 -2.458 -0.678; C 1.235 -3.060 -0.735; C -0.433 -2.082 -2.012; C 1.665 -3.063 -2.103; C 0.634 -2.459 -2.893; C 2.049 0.413 -2.481; C 3.062 -0.197 -1.669; C 0.985 0.849 -1.618; C 2.628 -0.145 -0.304; C 1.368 0.534 -0.270; H -4.172 0.790 2.857; H -3.426 1.998 3.926; H -2.693 -0.940 1.657; H -0.930 -0.896 1.906; H -2.859 2.253 -0.357; H -3.834 0.937 0.332; H -0.885 2.014 4.258; H 0.121 0.806 3.426; H -1.779 3.982 1.177; H -2.003 3.874 2.936; H -0.392 2.319 -0.011; H -2.132 -0.148 3.968; H -4.025 3.019 1.720; H -1.550 0.109 -0.308; H 0.267 3.022 2.269; H -0.657 -2.303 0.220; H 1.805 -3.429 0.115; H -1.355 -1.584 -2.306; H 2.620 -3.432 -2.472; H 0.666 -2.290 -3.967; H 2.068 0.513 -3.564; H 3.987 -0.643 -2.028; H 0.064 1.327 -1.941; H 3.155 -0.524 0.569"}}}, "run_times": ["r²SCAN single point on a molecule, to choose its spin, in VASP (46 atoms): 102 s on 16 vCPUs (Intel Xeon).", "rev-vdW-DF2 relaxation of a crystal and its cell in VASP (184 atoms): 1,822 s on 16 vCPUs (Intel Xeon).", "single points on a crystal, up to r²SCAN+rVV10, in VASP (184 atoms): 1,032 s on 16 vCPUs (AMD EPYC).", "single points on a crystal, up to PBE0, in VASP (184 atoms): 5,773 s on 16 vCPUs (Intel Xeon).", "rev-vdW-DF2 single point on a molecule in its crystal's shape, in VASP (46 atoms): 165 s on 16 vCPUs (AMD EPYC).", "a search of a molecule's shapes, with the learned potential OrbMol-v2 (46 atoms): 180 s on 8 vCPUs (AMD EPYC).", "rev-vdW-DF2 relaxation of a molecule in VASP, 3 runs (46 atoms): 1,960 to 2,191 s each on 16 vCPUs (AMD EPYC, Intel Xeon).", "single points on a molecule, up to r²SCAN+rVV10, in VASP (46 atoms): 531 s on 16 vCPUs (AMD EPYC).", "single points on a molecule, up to PBE0, in VASP (46 atoms): 472 s on 16 vCPUs (AMD EPYC)."]}